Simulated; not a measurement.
{"formula": "Y3O4Cl", "space_group": "Cmcm", "property": "Bader charges", "method": {"name": "r²SCAN, with Bader's analysis of the density", "program": "our DFT code", "known_error": "In our tests on over 100 crystals, our DFT code's and VASP's mean charges of an element differed by 0.01 e in the median, and by about 0.3 e at most, in perchlorates, where our DFT code's match a calculation with all the electrons."}, "notes": ["A Bader charge is not an oxidation state: in a salt it's usually smaller, and in an alloy it also counts how the atoms share the space.", "Our own script averages the atoms' charges, and gives any maximum of the density on a bond between two like atoms of a non-metal or metalloid to those atoms.", "The remaining notes are on the crystal's structure and ground state.", "The gap in r²SCAN is typically 20 to 30% too narrow, by our tests."], "values": {"mean_charges_e": {"Y": 2.21, "O": -1.44, "Cl": -0.85}, "mean_basin_volumes_Å3": {"Y": 13.5, "O": 15.9, "Cl": 31.5}}, "structure": {"cell": {"a": 4.025, "b": 11.62, "c": 11.602}, "sites": [["Y", "4c", 0, 0.3763, 0.25], ["Y", "8f", 0, 0.3204, 0.6013], ["O", "4c", 0, 0.5611, 0.25], ["O", "4c", 0, 0.8022, 0.25], ["O", "8f", 0, 0.267, 0.0886], ["Cl", "4a", 0, 0, 0]], "relaxed_in": "r²SCAN", "starting_structure": "a calculated one from the Materials Cloud three-dimensional crystals database, as copied in the data set Massive Atomic Diversity"}, "ground_state": {"method": "r²SCAN", "program": "our DFT code", "energy_above_hull_meV_per_atom": 13, "magnetic_order": "none"}, "run_times": {"this_property": ["Our DFT code, r²SCAN single point with Bader charges (16 atoms, 180 k-points): 26 s on 4 vCPUs (AMD EPYC)."]}}